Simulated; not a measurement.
{"formula": "Mg7In12Sn", "space_group": "R-3", "property": "Mössbauer parameters", "of": {"nucleus": "119Sn"}, "method": {"name": "r²SCAN", "program": "dft", "known_error": "In our tests its isomer shifts missed 27 measured ones by 0.12 mm/s on average, and its splittings were typically a quarter off, and too large for tin(II)."}, "notes": ["The parameters are for atoms at rest. Velocities are for the γ ray of 23.87 keV. The splitting has the sign of eQVzz, for the excited level's tabulated quadrupole moment Q of −132 mb (Stone, IAEA, INDC(NDS)-0833, 2021).", "The isomer shift is against CaSnO₃ or SnO₂, from the density at the nucleus by a straight line that is fitted to the measured shifts of 27 sites. How well it ranks similar crystals hasn't been tested.", "Spin–orbit coupling is left out, which can move the gradients at and beside In and Sn. In our tests it moved some heavy elements' by next to nothing, and Bi's in Bi₂Se₃ by over half."], "values": {"sites": {"Sn": {"isomer_shift_mm_per_s": 2.47, "quadrupole_splitting_mm_per_s": -1.02, "Vzz_1e21_V_per_m2": 12.3, "asymmetry": 0, "Vzz_axis": "along c"}}}, "structure": {"cell": {"a": 13.451, "c": 9.338}, "sites": [["Mg", "3a", 0, 0, 0], ["Mg", "18f", 0.0595, 0.2445, 0.4227], ["In", "18f", 0.0445, 0.2058, 0.7515], ["In", "18f", 0.0456, 0.2428, 0.0866], ["Sn", "3b", 0, 0, 0.5]], "relaxed_in": "r²SCAN", "starting_structure": "a calculated one from the Alexandria database"}, "ground_state": {"method": "r²SCAN", "program": "dft", "energy_above_hull_meV_per_atom": 67, "magnetic_order": "none"}, "notes_on_the_results": {"notes": ["By Löwdin's projections, Sn's valence shell holds 1.69 s and 3.17 p electrons, of which the p orbital along the axis of Vzz holds 0.87 electrons, and the two across it 1.15 each on average. These counts move charge from anions to cations, so they compare only between sites with like neighbours, and to about 0.03 electron. In our tests such counts followed large changes of a gradient, but not always those of about 10%. In a few test crystals an s electron was worth about +3.6 mm/s of shift, and a p electron −0.4."]}, "run_times": {"this_property": ["r²SCAN single point with electric field gradients, 2 runs (20 atoms): 19 s (6×6×6 k-mesh) and 33 s (400 k-points) on 16 vCPUs (Intel Xeon).", "r²SCAN single point (20 atoms, 6×6×6 k-mesh): 26 s on 16 vCPUs (Intel Xeon).", "Together these used 21 vCPU-minutes."]}}